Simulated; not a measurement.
{"what": "One He atom of 8 eV hits bare W(100), along the normal, as an ion from a plasma would", "aimed_at": "point 27 of an evenly scattered sequence", "series": "Other records change one of the energy, the projectile, the angle, the aim and the surface.", "method": "Born–Oppenheimer dynamics on r²SCAN forces from plane-wave PAW DFT in VASP, at a cutoff of 400 eV, with the PAW files W_sv_GW and He_GW, one k-point off Γ, Gaussian smearing of 0.2 eV and no dipole correction. Our script moved the atoms by velocity Verlet, with a varying time step. The slab was relaxed in r²SCAN, to forces of 0.04 eV/Å, and starts at rest, with no thermal or zero-point motion. The He arrives as a neutral atom with 8 eV far from the surface, and stands for an ion that has been neutralised on its way in. The atoms at the slab's back are on weak springs, with friction and a mass of at least 16 daltons, so that they take up the shock as a deep solid would. Atoms over 3.6 Å to the side of the first contact have a weaker friction, which takes up what would have spread sideways, unless the projectile has touched them or they're off their sites. Spin-polarised states are tried as atoms come loose, but only for H and for those with two or more unpaired electrons when free, and not always for fast ones, which can be taken out from 1 Å beyond a bond's length. If a trial's state is lower, and the atom or group that gains the moment is loose, that gets the difference back as motion, having been pulled back by too high a state. Otherwise the difference is lost. Whatever comes clear of the slab is taken out of the cell, and its energy is corrected for the rest of its way by calculating it and the slab apart. The run ends 60 fs after the last atom had 1 eV or was on its way out, or at a limit of time or steps. It goes on for up to 510 fs after the hardest collision while a halogen, or a projectile heavier than He, is driven in and most of the energy is potential, since it may then rebound. If a bond has changed, an atom other than H is over 2 Å from its place, or the slab has gained or lost an atom, it's then relaxed with its back held, which is a sudden quench.", "surface": "The slab was cut from the bulk crystal, with 7 atomic layers. The lowest 2 are held at the bulk's places. The cell is narrower than the usual one, in which the electrons converged too slowly. That should matter little, since He of this energy hardly moves W. For this impact it was thickened by 1.6 Å of its crystal. The cell is W₆₄, over 80 Å², and 11.1 Å thick. Here only 8 atoms count as its back, and the rest are free. In r²SCAN its top layer relaxed into the c(2×2) zigzag, with its atoms 0.28 Å to either side of their ideal places.", "known_errors": "This is one trajectory, and no yield or mean. The first collision changes smoothly with the aim and the energy, but what leaves and what damage stays can change wholly with a shift of a few tenths of an Å, as a real surface's vibrations would bring. The surface is undamaged, where one under a plasma is soon disordered. The electrons stay in their ground state, so an ion's neutralisation energy and any heating of the electrons are left out. The usual cells' sizes and frictions were tested with the learned potential NEP89 and a ZBL repulsion, on 780 impacts of Ar at 25 to 75 eV on 13 surfaces, against cells of about 800 to 1,500 atoms, which for the amorphous ones were wider but no deeper. The projectile's fate was the same in 97%, and the energy that it kept differed by a mean 0.4% of the impact's. Where either cell lost an atom off its top, both lost as many in about 70%. The counts of broken bonds differed by 28% of their mean. In r²SCAN this method passed our check against measured scattering and trapping of noble gases on Pt and W, which doesn't test damage or sputtering. For Xe of 4 to 14 eV on Pt(111), the 89 of 96 trajectories that left at the measured angles lost a mean 47% of their energy, against 53% measured at 800 K (Rettner, Barker and Bethune, Phys. Rev. Lett. 67, 2183 (1991), read off a later replot). Their mean error was 11% of the loss, and 34% of its larger changes, of which 94% had the right sign. That met the mark that we had set beforehand. Of He atoms of 8, 15 and 25 eV on W(100), in a narrower cell of 64 atoms with the c(2×2) reconstruction, 0 of 32, 4 of 32, 9 of 32 weren't reflected, which a thin slab and a short run overstate, against 1%, 6%, 20% measured (van Gorkum and Kornelsen, Radiat. Eff. 52, 25 (1980)). That met the mark that we had set beforehand.", "depths": "Depths count down from the host's top, which is the highest atom of its own elements in the slab at rest, outside any loose molecule, and are negative above that. Bonds are judged by distance.", "first_atoms_near_the_line_of_flight_in_r²SCAN": [{"atom": "W", "depth_Å": 0.0, "off_the_line_by_Å": 0.53, "bonded_to": "9 W", "its_shortest_bond_Å": 2.49, "Bader_charge_e": -0.11}, {"atom": "W", "depth_Å": 1.5, "off_the_line_by_Å": 1.73, "bonded_to": "13 W", "its_shortest_bond_Å": 2.49, "Bader_charge_e": 0.07}, {"atom": "W", "depth_Å": 3.1, "off_the_line_by_Å": 0.6, "bonded_to": "14 W", "its_shortest_bond_Å": 2.71, "Bader_charge_e": 0.02}, {"atom": "W", "depth_Å": 4.66, "off_the_line_by_Å": 1.73, "bonded_to": "14 W", "its_shortest_bond_Å": 2.72, "Bader_charge_e": 0.03}], "outcome_in_r²SCAN": "The He is reflected, and keeps 7.56 eV (94.5% of its energy). Nothing else leaves within 100 fs. No bond is left broken or new.", "the_trajectory_in_r²SCAN": {"fs": 100, "steps": 68, "the_projectile's_greatest_depth_Å": -1.1, "its_closest_approaches_Å": {"W": 1.26}, "what_came_clear": [{"what": "He", "through": "the top", "clear_after_fs": 37, "kinetic_energy_far_away_eV": 7.56, "degrees_from_the_normal": 45, "turned_by_degrees": 135, "cost_of_the_rest_of_its_way_when_taken_out_eV": -0.01}], "greatest_kinetic_energy_of_one_of_the_slab's_atoms_eV": {"W": {"in_the_trajectory": 0.43, "from_a_head-on_collision_of_two_free_atoms": 0.67}}, "where_the_energy_is_at_the_end_eV": {"the_motion_of_all_that_left": 7.56, "the_motion_of_all_that_stayed": 0.16, "potential_energy": 0.3, "taken_up_by_friction": 0.01, "lost_by_the_total's_error": -0.03}, "some_steps": {"columns": ["fs", "the projectile's depth, Å", "its kinetic energy, eV", "its nearest atom, Å", "the slab's kinetic energy, eV", "the potential energy, eV"], "rows": [[0.7, -3.47, 7.97, "W 3.51", 0.0, 0.02], [4.0, -2.82, 7.91, "W 2.87", 0.0, 0.09], [7.3, -2.17, 7.76, "W 2.24", 0.0, 0.24], [10.7, -1.52, 6.65, "W 1.61", 0.0, 1.33], [13.8, -1.12, 1.13, "W 1.26", 0.08, 6.87], [16.5, -1.19, 4.7, "W 1.47", 0.37, 2.92], [20.3, -1.62, 6.81, "W 2.14", 0.43, 0.8], [23.9, -2.06, 7.15, "W 2.78", 0.42, 0.46], [27.4, -2.51, 7.39, "W 3.14", 0.41, 0.24], [30.8, -2.97, 7.5, "W 3.45", 0.39, 0.15], [34.2, -3.43, 7.54, "W 3.68", 0.36, 0.13], [76.1, null, null, null, 0.13, 0.33]]}}, "the_hardest_collision": {"about": "The step with the greatest force on the projectile, before anything had left. Its potential energy counts from the slab at rest and the projectile far away, and is a single point in each method on r²SCAN's structures. ", "fs": 13.8, "depth_Å": -1.12, "nearest_atom": "W", "distance_Å": 1.26, "r²SCAN_force_eV_per_Å": 31.4, "the_projectile's_kinetic_energy_eV": 1.13, "potential_energy_eV": {"r²SCAN": 6.89, "r²SCAN+rVV10": 6.83, "PBEsol": 6.55, "RPBE": 7.22}, "the_methods'_spread": "0.67 eV, which is 8% of the impact's energy", "potential_energy_in_tests_eV": {"r²SCAN with a cutoff of 600 eV": 6.81}}, "starting_structure": {"about": "36 atoms at and beneath the first contact, relaxed in r²SCAN. All places are in Cartesian Å, with x and y from the aim, and z from the host's top. The line of flight crosses x = y = 0 at z = 2.00.", "cell": [[0.0, 8.942, 0.0], [-8.942, -4.471, 0.0], [0.0, 0.0, 25.1]], "atoms": ["W -0.53 0.00 0.00", "W 1.68 -1.68 0.00", "W -2.79 -1.67 0.00", "W 1.68 2.79 0.00", "W 3.94 0.00 0.00", "W -2.79 2.80 0.00", "W -0.53 4.47 0.00", "W -5.00 0.00 0.00", "W 1.70 0.32 -1.50", "W -0.54 -1.99 -1.50", "W -0.54 2.48 -1.50", "W -2.78 0.32 -1.50", "W 3.93 -1.99 -1.50", "W 1.69 -4.15 -1.50", "W 3.94 2.48 -1.50", "W -2.78 -4.15 -1.50", "W -0.53 0.27 -3.10", "W 1.70 -1.94 -3.10", "W 1.70 2.53 -3.10", "W -2.77 -1.94 -3.10", "W -2.77 2.53 -3.10", "W 3.94 0.27 -3.10", "W -0.53 -4.20 -3.10", "W -5.00 0.27 -3.10", "W 1.70 0.29 -4.66", "W -0.53 -1.95 -4.66", "W -0.53 2.52 -4.66", "W -2.77 0.29 -4.66", "W 3.94 -1.95 -4.66", "W 1.70 -4.18 -4.66", "W 3.94 2.52 -4.66", "W -2.77 -4.18 -4.66", "W -0.53 0.29 -6.27", "W 1.71 -1.95 -6.27", "W 1.71 2.52 -6.27", "W -2.76 -1.95 -6.27"]}, "run_times": ["r²SCAN relaxation in VASP, 3 runs (64 atoms): 2,251 to 3,655 s each on 32 vCPUs (AMD EPYC).", "single points of a free atom or molecule in VASP, in several spin states (r²SCAN), 2 runs (1 atoms): 33 to 42 s each on 16 vCPUs (AMD EPYC).", "a leg of a r²SCAN trajectory in VASP (65 atoms): 5,636 s on 32 vCPUs (Intel Xeon).", "single points in VASP (r²SCAN, r²SCAN+rVV10, PBEsol, RPBE), 2 runs (64 to 65 atoms): 715 to 1,292 s each on 32 vCPUs (Intel Xeon).", "single points of a free atom or molecule in VASP, in several spin states (r²SCAN, r²SCAN+rVV10, PBEsol, RPBE) (1 atoms): 79 s on 16 vCPUs (AMD EPYC).", "r²SCAN single point in VASP, with Bader's charges by critic2 (64 atoms): 726 s on 32 vCPUs (Intel Xeon).", "single point in VASP (r²SCAN), 2 runs (64 to 65 atoms): 864 to 1,729 s each on 32 vCPUs (AMD EPYC)."]}